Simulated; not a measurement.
{"formula": "MgCd2MnTe4", "space_group": "Pmm2", "property": "relaxed structure and formation energy", "method": {"name": "r²SCAN+rVV10", "program": "dft"}, "notes": ["A learned potential took the relaxation's first steps, and DFT finished it. No distortion of lower symmetry was looked for, except any that an order of spins or orbitals brings, so the crystal may be unstable against one.", "The values with spin–orbit coupling rest on a further run, with no atom moved and the spins started along c. All the others leave it out.", "The hull is built from a list of measured and predicted phases of these elements, in the same method. Most of those were relaxed by a learned potential and then loosely by DFT, which in a few left the potential's cell as it was.", "In our tests the cohesive energies of 22 transition metals missed by 0.4 eV per atom on average, and a compound carries its elements' errors in proportion.", "A label such as Te1 counts that element's sites, in the structure's order.", "Our list of phases has no other structure of this formula, so none was compared.", "Its gap is called direct or indirect in the zone of the magnetic cell, which is twice as large as the crystal's primitive cell and folds its bands.", "Without a U, the gap in r²SCAN+rVV10 of a compound with moments on an open d shell can be several times too narrow.", "With spin–orbit coupling a gap in r²SCAN+rVV10 is usually too narrow, so it needn't be nearer the real one than the gap without.", "r²SCAN+rVV10 can choose the wrong magnetic order, or give one to a crystal that really has none."], "structure": {"cell": {"a": 4.556, "b": 9.121, "c": 6.42}, "sites": [["Mg", "1a", 0, 0, 0], ["Cd", "2h", 0.5, 0.253, 0.4998], ["Mn", "1b", 0, 0.5, 0.9986], ["Te", "1c", 0.5, 0, 0.7526], ["Te", "1d", 0.5, 0.5, 0.7651], ["Te", "2g", 0, 0.2546, 0.2403]], "relaxed_in": "r²SCAN+rVV10", "before_relaxation": {"source": "a calculated one, made by putting other elements into a structure from the Materials Project or the Crystallography Open Database and relaxing it with the learned potential PET-OMat", "space_group": "Pmm2", "cell": {"a": 4.623, "b": 9.228, "c": 6.497}, "sites": [["Mg", "1a", 0, 0, 0], ["Cd", "2h", 0.5, 0.2531, 0.4987], ["Mn", "1b", 0, 0.5, 0.9974], ["Te", "1c", 0.5, 0, 0.7534], ["Te", "1d", 0.5, 0.5, 0.7665], ["Te", "2g", 0, 0.2562, 0.2378]]}}, "values": {"formation_energy_eV_per_atom": -0.647, "energy_above_hull_meV_per_atom": 11, "cohesive_energy_eV_per_atom": 2.89, "band_gap_eV": 1.93, "gap_is_direct": true, "least_direct_gap_eV": 1.93, "density_g_per_cm3": 5.07, "volume_Å3_per_atom": 33.35, "magnetic_order": "antiferromagnetic", "kind_of_order_is_decided_in_this_method": true, "net_moment_μB_per_formula_unit": 0.0, "formation_energy_with_spin_orbit_eV_per_atom": -0.638, "band_gap_with_spin_orbit_eV": 1.73, "dimensions_of_bonding": 3, "is_polar": true, "nearest_neighbours_Å": {"Mn–Te": 2.72, "Mg–Te": 2.78, "Cd–Te": 2.82}, "neighbours": {"Mg": "4 Te (2 at 2.78 and 2 at 2.79 Å) [MgTe₄ tetrahedron]", "Cd": "4 Te at 2.82 Å [CdTe₄ tetrahedron]", "Mn": "4 Te (2 at 2.72 and 2 at 2.73 Å) [MnTe₄ tetrahedron]", "Te1": "2 Mg at 2.78 Å and 2 Cd at 2.82 Å", "Te2": "2 Mn at 2.73 Å and 2 Cd at 2.82 Å", "Te3": "1 Mn at 2.72 Å, 1 Mg at 2.79 Å and 2 Cd at 2.82 Å"}, "lowest_mixture_of_other_formulas": [{"formula": "CdTe", "space_group": "F-43m", "share_of_atoms": 0.5, "formation_energy_eV_per_atom": -0.517, "structure_is_from": "the Materials Project"}, {"formula": "MgTe", "space_group": "P6_3mc", "share_of_atoms": 0.25, "formation_energy_eV_per_atom": -1.029, "structure_is_from": "the Materials Project"}, {"formula": "MnTe", "space_group": "P4/nmm", "share_of_atoms": 0.25, "formation_energy_eV_per_atom": -0.568, "structure_is_from": "our own calculations"}], "energy_above_that_mixture_meV_per_atom": 11}, "notes_on_the_results": {"notes": ["Through its 4 Te, Mg shares corners with 2 Mg (Mg–Te–Mg 110°), 8 Cd and 2 Mn. Through its 4 Te, Cd shares corners with 4 Mg, 4 Cd (Cd–Te–Cd 106 to 110°) and 4 Mn. Through its 4 Te, Mn shares corners with 2 Mg, 8 Cd and 2 Mn (Mn–Te–Mn 113°).", "The formation energy is relative to hcp Mg, hcp Cd, antiferromagnetic δ-Mn (lower in r²SCAN+rVV10 than its usual form) and trigonal Te.", "The MnTe in the mixture lies 12 meV per atom below its usual form, which is in space group P6_3/mmc (COD 1537607)."], "on_the_method": {"known_error": "On compounds with a large volume per atom in our tests, it missed measured formation enthalpies by 0.06 eV per atom and volumes by 1.7% on average. Its competing phases and elements may have used any of our builds. Put on one zero, their energies agreed within 0.13 meV per atom in nine of ten, but about one magnetic run in fifty ended in another state."}}, "run_times": {"relaxation_and_ground_state": ["r²SCAN+rVV10 single point, 12 runs (spin-polarised): from 18 s (8 atoms, 36 k-points, light settings) to 59 s (8 atoms, 140 k-points) on 4 vCPUs (Intel Xeon), summing to 5.8 min.", "r²SCAN+rVV10 single point (16 atoms, 64 k-points, spin-polarised): 21 s on 16 vCPUs (Intel Xeon).", "r²SCAN+rVV10 relaxation, 2 runs (spin-polarised): 11 s (16 atoms, 16 k-points, 5 steps) and 17 s (8 atoms, 36 k-points, 4 steps) on 16 vCPUs.", "r²SCAN+rVV10 single point with band energies, 3 runs (16 atoms, spin-polarised): from 10 s (16 k-points, bands at 10 k-points) to 56 s (64 k-points, bands at 48 k-points) on 16 vCPUs, summing to 1.8 min.", "r²SCAN+rVV10+SOC single point with band energies, 2 runs (16 atoms, 16 k-points): 68 s (with a search for the band edges over many further k-points) and 86 s (bands at 10 k-points) on 16 vCPUs (Intel Xeon).", "Together these used 1.8 vCPU-hours."]}}